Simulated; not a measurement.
{"formula": "CuSbS2", "space_group": "C2/c", "property": "relaxed structure and formation energy", "method": {"name": "r²SCAN+rVV10", "program": "dft", "known_error": "On layered crystals in our tests, it missed measured formation enthalpies by 0.08 eV per atom and volumes by 1.9% on average. Its competing phases and elements may have used any of our builds. Put on one zero, their energies agreed within 0.13 meV per atom in nine of ten, but about one magnetic run in fifty ended in another state."}, "notes": ["The values with spin–orbit coupling rest on a further run, with no atom moved. All the others leave it out.", "The hull is built from a list of measured and predicted phases of these elements, in the same method. Most of those were relaxed by a learned potential and then loosely by DFT, which in a few left the potential's cell as it was.", "In our tests the cohesive energies of 22 transition metals missed by 0.4 eV per atom on average, and a compound carries its elements' errors in proportion.", "A label such as Cu1 counts that element's sites, in the structure's order.", "The formation energy is relative to fcc Cu, rhombohedral Sb and orthorhombic S₈.", "r²SCAN+rVV10 puts Cu's and Ag's filled d levels too high, so such a compound's gap is typically 0.6 to 1.1 eV too narrow, and can close."], "structure": {"cell": {"a": 18.972, "b": 5.432, "c": 8.691, "beta": 113.89}, "sites": [["Cu", "4a", 0, 0, 0], ["Cu", "4b", 0, 0.5, 0], ["Sb", "8f", 0.1726, 0.1206, 0.243], ["S", "8f", 0.0771, 0.2507, 0.9548], ["S", "8f", 0.2235, 0.4648, 0.8501]], "relaxed_in": "r²SCAN+rVV10", "before_relaxation": {"source": "a calculated one from the Alexandria database", "space_group": "P-1", "cell": {"a": 5.468, "b": 9.919, "c": 10.2, "alpha": 118.51, "beta": 105.11, "gamma": 90.34}, "sites": [["Cu", "1a", 0, 0, 0], ["Cu", "1c", 0, 0.5, 0], ["Cu", "1d", 0.5, 0, 0], ["Cu", "1e", 0.5, 0.5, 0], ["Sb", "2i", 0.0626, 0.1144, 0.3499], ["Sb", "2i", 0.2882, 0.617, 0.3521], ["S", "2i", 0.1771, 0.8156, 0.8525], ["S", "2i", 0.2481, 0.3893, 0.5377], ["S", "2i", 0.2914, 0.8925, 0.5385], ["S", "2i", 0.3244, 0.6845, 0.147]]}}, "values": {"formation_energy_eV_per_atom": -0.171, "energy_above_hull_meV_per_atom": 158, "cohesive_energy_eV_per_atom": 3.44, "band_gap_eV": 1.26, "gap_is_direct": false, "least_direct_gap_eV": 1.33, "density_g_per_cm3": 4.05, "volume_Å3_per_atom": 25.59, "magnetic_order": "none", "formation_energy_with_spin_orbit_eV_per_atom": -0.166, "band_gap_with_spin_orbit_eV": 1.24, "least_direct_gap_with_spin_orbit_eV": 1.31, "dimensions_of_bonding": 2, "is_polar": false, "nearest_neighbours_Å": {"Cu–S": 2.14, "Sb–S": 2.46}, "neighbours": {"Cu1": "2 S at 2.15 Å (180° apart), 2 Cu at 2.72 Å and 2 Sb at 3.16 Å", "Cu2": "2 S at 2.14 Å (180° apart) and 2 Cu at 2.72 Å", "Sb": "3 S (1 at 2.46, 1 at 2.48 and 1 at 2.53 Å) and 1 Cu at 3.16 Å [SbS₃, with angles of 93, 94 and 98°]", "S1": "2 Cu at 2.14 and 2.15 Å (79° apart) and 1 Sb at 2.53 Å", "S2": "2 Sb at 2.46 and 2.48 Å (107° apart)"}, "shortest_distances_of_other_pairs_Å": {"Sb–Sb": 3.97}, "lowest_mixture_of_other_formulas": [{"formula": "Cu9Sb4S12", "space_group": "R3", "share_of_atoms": 0.694, "formation_energy_eV_per_atom": -0.347, "structure_is_by_analogy": true}, {"formula": "Sb2S3", "space_group": "Pnma", "share_of_atoms": 0.278, "formation_energy_eV_per_atom": -0.319, "structure_is_from": "the Materials Project"}, {"formula": "Sb", "share_of_atoms": 0.028}], "energy_above_that_mixture_meV_per_atom": 158}, "measured": ["Measured on CuSbS2 (Pnma): band gap 1.5 eV (approximate).", "Measured on CuSbS2 (phase not stated): band gap 1.55 eV (300 K, indirect, optical absorption).", "Measured on CuSbS2 (orthorhombic, Pnma): density 4.98 g/cm³.", "Measured on CuSbS2 (chalcostibite, Pnma): density 5.01 g/cm³ (calculated from X-ray cell).", "Measured on CuSbS2 (chalcostibite, Pnma): density 4.95 g/cm³ (natural mineral).", "Measured on CuSbS2 (Pnma): formation enthalpy -126.9 kJ/mol, or -0.3288 eV/atom (powder, 298 K, EMF with a Cu+ solid electrolyte).", "Measured on CuSbS2 (Pnma): formation enthalpy -126.9 kJ/mol (powder, 298 K, EMF with a Cu+ solid electrolyte).", "Measured on CuSbS2 (Pnma): optical gap 1.4 eV (taken as an indirect edge, at an unstated temperature, by diffuse reflectance, on a powder).", "Measured on CuSbS2 (orthorhombic chalcostibite, Pnma): smallest direct gap 1.41 eV (powder, UV-VIS-NIR diffuse reflectance).", "Measured on CuSbS2 (Pnma): smallest direct gap 1.6 eV (300 K, optical absorption).", "Measured on CuSbS2 (Pnma): volume 20.70 Å³/atom (diffraction)."], "notes_on_the_results": {"notes": ["DFT reaches this structure both by itself and after a learned potential has taken the relaxation's first steps. No distortion of lower symmetry was looked for, except any that an order of spins or orbitals brings, so the crystal may be unstable against one.", "The crystal's relaxation began in space group P-1 with 16 atoms in the primitive cell, and ended within 0.03 Å of the higher symmetry of space group C2/c.", "Through its 3 S, Sb shares corners with 2 Sb (Sb–S–Sb 107°). That count leaves out Cu.", "The strongest bonds, judged by their lengths, form layers, and the shortest contact between those is S–S at 3.34 Å.", "Another structure of this formula, a measured one (COD 9009503) in space group Pnma, lies 156 meV per atom below the crystal. That structure has a formation energy of −0.327 eV per atom and 20.5 Å³ per atom, and is listed with 16 atoms in its primitive cell. On its own mesh of k-points, that structure's gap is 1.0 eV in r²SCAN+rVV10.", "No moments survive from a start with parallel spins.", "The band gap is indirect, from a point near k = (0.5, 0, 0.25) to Γ. The least direct gap lies at Γ. Here k is in the reciprocal axes of the conventional cell."]}, "run_times": {"relaxation_and_ground_state": ["The learned potential PET-MAD, first guess at the structure, which DFT may not use (16 atoms): 15 s on 4 vCPUs (AMD EPYC).", "r²SCAN+rVV10 single point, 2 runs (16 atoms, spin-polarised): 13 s (24 k-points) and 17 s (36 k-points) on 16 vCPUs (Intel Xeon).", "r²SCAN+rVV10 single point (16 atoms, 16 k-points): 19 s on 4 vCPUs (Intel Xeon).", "r²SCAN+rVV10 relaxation, 5 runs (16 atoms): from 10 s (16 k-points, 5 steps) to 23 s (36 k-points, 10 steps) on 16 vCPUs (Intel Xeon), summing to 87 s.", "r²SCAN+rVV10 single point with band energies, 2 runs (16 atoms, 36 k-points): 15 s (bands at 15 k-points) and 27 s (bands at 69 k-points) on 16 vCPUs (Intel Xeon).", "r²SCAN+rVV10+SOC single point with band energies (16 atoms, 16 k-points, bands at 12 k-points): 57 s on 16 vCPUs (Intel Xeon).", "Together these used 60 vCPU-minutes."]}}